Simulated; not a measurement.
{"formula": "InSiS3", "space_group": "C2/m", "property": "point defect", "of": {"defect": "F on S's site", "site": ["S", "4i", 0.3091, 0, 0.1141]}, "method": {"name": "r²SCAN+rVV10 supercell at one k-point, searched from several starting structures in PBEsol, corrected for its size, and set against HSE06's band edges", "program": "VASP 6.6.1, with our DFT code for the band edges and the permittivity, and pydefect 0.10.1 for the correction"}, "notes": ["Charges from +1 to −1 were calculated, in a supercell of 50 atoms whose images lie 10.3 Å apart. There, at one mean-value k-point, away from Γ, VASP relaxed 13 defect structures with PBEsol, and then, with r²SCAN+rVV10, the best at each charge that the defect held. A relaxation stops, often at its first step in the second functional, once it is predicted to gain under 4 meV more in the first or 8 meV in the second, and that gain is counted. One that runs out of steps may have up to 50 meV left. The size correction (after Kumagai and Oba) uses a static permittivity of 7.3 to 14.6 by axis. Of three sites it is on the one that is lowest at a charge of +1, by 0.21 and 1.39 eV in PBEsol. Its other charges were started only there, and on another site its levels may differ.", "The remaining notes are on the crystal's structure and ground state.", "The gap in r²SCAN+rVV10 is typically 20 to 30% too narrow, by our tests."], "caution": "Some of these results are doubtful; see the notes after them.", "structure": {"cell": {"a": 11.987, "b": 3.532, "c": 10.344, "beta": 91.49}, "sites": [["In", "4i", 0.0937, 0, 0.082], ["Si", "4i", 0.3942, 0, 0.2956], ["S", "4i", 0.1464, 0, 0.5897], ["S", "4i", 0.3091, 0, 0.1141], ["S", "4i", 0.4303, 0, 0.7359]], "relaxed_in": "r²SCAN+rVV10", "starting_structure": "a calculated one from the Alexandria database"}, "values": {"host_band_gap_eV": 2.29, "stable_charges": [1, 0, -1], "transition_levels": [{"charges": "+1/0", "above_valence_band_eV": 1.76, "below_conduction_band_eV": 0.53}, {"charges": "0/-1", "above_valence_band_eV": 1.83, "below_conduction_band_eV": 0.46}], "formation_energy_with_fermi_level_at_valence_band_top_eV": {"+1": -0.78, "0": 0.98, "-1": 2.82}, "formation_energy_with_fermi_level_in_mid_gap_eV": 0.37, "growth_for_these_energies": {"favours_the_defect": "most", "chemical_potentials_from_elements_at_0_K_eV": {"F": -4.25, "S": -1.13}, "in_equilibrium_with": ["the phases into which the crystal would decompose, in its place", "elemental Si", "solid SiS₂ from the Materials Project", "solid SiF₄ from the Materials Project"]}, "unpaired_electrons": {"+1": 0, "0": 1, "-1": 0}, "capture_of_a_carrier": {"charge_before": 0, "captures": "hole", "zero_phonon_line_eV": 1.76, "relaxation_energy_eV": 0.55, "mean_phonon_energy_meV": 24, "huang_rhys_factor": 23.0, "classical_barrier_to_nonradiative_capture_eV": 0.66, "emission_peak_if_radiative_eV": 1.21, "emission_width_at_300_K_eV": 0.41}}, "ground_state": {"method": "r²SCAN+rVV10", "program": "our DFT code", "energy_above_hull_meV_per_atom": 61, "magnetic_order": "none"}, "notes_on_the_results": {"notes": ["Aligned by the mean electrostatic potential, HSE06's valence-band top lies 0.25 eV below r²SCAN+rVV10's, and its conduction-band bottom 0.20 eV above r²SCAN+rVV10's, whose gap is 1.84 eV with the supercell's settings. Unless it is said below, a deep level stays put while those edges move, so its depth changes by that edge's shift.", "At a charge of +1, it has 1 Si at 1.63 Å, where S had 1 Si at 2.11 Å, and lies 0.6 Å off the site. At a charge of 0, with one unpaired electron and 60% of the atoms' spin on four In and one S, it has 1 Si at 1.63 Å, where S had 1 Si at 2.11 Å, and lies 0.7 Å off the site. At a charge of −1, it has 1 Si at 1.64 Å, where S had 1 Si at 2.11 Å, and lies 0.8 Å off the site, and one In atom has moved 0.7 Å towards the defect's site.", "These energies put the crystal 60 meV per atom above its competing phases of other formulas, so it is taken as level with them, which narrows the chemical potentials' range or fixes them.", "At a charge of 0 the defect can capture a hole from the valence-band top, which frees 1.76 eV. The atoms then move, by 5.2 amu^½ Å in mass-weighted distance, and give 0.55 eV to phonons, so the emission peaks at 1.21 eV. Of that relaxation, 0.14 eV is the correction for the cell's size, mostly for the ions' polarisation beyond it. The motion and its forces are only those within the cell. By the forces that set off that motion, the phonons' mean energy is 24 meV, and so the Huang–Rhys factor is 23. That makes the band 0.27 eV wide at half its height in the cold, and 0.41 eV at 300 K. The two states' parabolas cross 0.66 eV up, which is the classical barrier to capture without light. Any error in HSE06's gap passes into these energies. Stiff modes rule the phonons' mean energy, so the Huang–Rhys factor is a lower bound. The hole is taken from its band's edge, though by this method it first traps itself in this crystal, by perhaps 0.27 eV, which would lower the zero-phonon line by as much. In our tests in GaN, this method's emission peaks were 0.15 to 0.9 eV too low.", "F₂ is taken as no richer than at 1000 K and 1 bar, and all else is at 0 K. With the Fermi level less than 0.78 eV above the valence-band top its energy is below zero, so it would form until it had pushed the Fermi level back. No growth is in equilibrium with so unstable a crystal. Its own atoms' chemical potentials are on average 0.06 eV higher than those that are used, and one element's may be many times that, which would shift the formation energies, but not the levels.", "The charge 0 is stable by only 0.04 eV, which is within this method's error, so it may not be stable at all. Only the nearest neighbours are listed, so longer bonds may be left out.", "The remaining notes are on the crystal's structure and ground state.", "The crystal lies 61 meV per atom above another structure of this formula, one built by analogy with a form of InSiTe₃, in space group P-31m."], "on_the_method": {"known_error": "Twenty donors' levels were 0.15 eV from measured ones on average, but the seven deeper than 0.1 eV were 0.4 off and the worst 1.4; formation energies were 0.5 eV off for Schottky and Frenkel pairs, nearly all in halides, and a like calculation of neutral oxygen vacancies was 0.8 eV off."}}, "run_times": {"this_property": ["Our DFT code, r²SCAN single point, 2 runs (10 atoms): 8 s (60 k-points) and 14 s (192 k-points) on 4 vCPUs (AMD EPYC).", "Our DFT code, r²SCAN single point with band energies (10 atoms, 60 k-points, bands at 105 k-points): 8 s on 16 vCPUs (AMD EPYC).", "Our DFT code, r²SCAN single point with band energies, 2 runs (10 atoms, 60 k-points): 9 s (bands at 44 k-points) and 11 s (bands at 33 k-points) on 4 vCPUs (AMD EPYC).", "Our DFT code, HSE06 single point with band energies (10 atoms, 60 k-points, bands at 6 k-points): 86 s on 16 vCPUs (AMD EPYC).", "Our DFT code, r²SCAN single point with band energies (10 atoms, 96 k-points, bands at 4 k-points): 14 s on 4 vCPUs (Intel Xeon).", "Our DFT code, r²SCAN DFPT Γ-point phonons, permittivity and Born charges with their ground state (10 atoms, 80 k-points, further k-points of its own for the field's response): 22 s on 16 vCPUs (AMD EPYC).", "pydefect, finite-size charge corrections, 28 runs: 2 to 4 s each on 4 vCPUs (AMD EPYC), summing to 66 s.", "Its runs, timed or not, include those on the perfect crystal, and any on an element, but not those behind its hull of competing phases."]}}